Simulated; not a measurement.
{"formula": "AgMgVO4", "space_group": "I-4", "property": "second-order optical susceptibility", "method": {"name": "r²SCAN perturbation theory to third order, for the electrons at low frequency with the ions held", "program": "The DFT code, with our own scripts for the figures over directions", "known_error": "In our tests on 17 crystals with gaps over 1.5 eV in r²SCAN, a main entry was typically 15% from the one measured with infrared light and at worst 3 times it, in NaNO₂, and small entries were far rougher."}, "notes": ["The response has local fields but no excitons, and keeps r²SCAN's own gap, which is about 2.9 eV on its k-mesh, though a mesh can miss the band edges.", "d is half of χ⁽²⁾, in Voigt's notation with x, y and z along a, b and c. Symmetry, and Kleinman's at low frequency, gives the entries that aren't listed, and all change sign in the inverted crystal.", "A powder's d is Kurtz and Perry's root mean square over orientations, which ignores phase matching. The largest d is a size, without its sign.", "Miller's ratio is the powder's d over the cube of the mean linear susceptibility.", "The remaining notes are on the crystal's structure and ground state.", "r²SCAN puts Cu's and Ag's filled d levels too high, so such a compound's gap is typically 0.8 to 1.5 eV too narrow, and can close."], "caution": "The crystal's structure or ground state is in some doubt; see the notes after the results.", "values": {"powder_d_pm_per_V": 6.04, "largest_d_with_pump_and_harmonic_polarised_alike_pm_per_V": 8.26, "light_polarised_for_that_d": "at θ = 55° from z and φ = −18° from x", "d_pm_per_V": {"d31": 5.85, "d14": -4.12}, "refractive_indices_for_light_polarised": {"across c": 1.82, "along c": 1.905}, "miller_ratio_pm_per_V": 0.428}, "structure": {"cell": {"a": 5.138, "c": 8.189}, "sites": [["Ag", "2a", 0, 0, 0], ["Mg", "2b", 0, 0, 0.5], ["V", "2c", 0, 0.5, 0.25], ["O", "8g", 0.157, 0.2772, 0.3706]], "relaxed_in": "r²SCAN", "starting_structure": "a calculated one from the Alexandria database"}, "ground_state": {"method": "r²SCAN", "program": "dft", "energy_above_hull_meV_per_atom": 62, "magnetic_order": "none"}, "notes_on_the_results": {"notes": ["The remaining notes are on the crystal's structure and ground state.", "Another structure of this formula, one from the Materials Project in space group Pnma, lies 51 meV per atom below the crystal."]}, "run_times": {"this_property": ["r²SCAN DFPT Raman tensors and χ⁽²⁾ with their ground state (7 atoms, 5×5×5 k-mesh, further k-points of its own for the field's response): 22 s on 16 vCPUs (Intel Xeon)."]}}